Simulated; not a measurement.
{"material": "amorphous Ge₃₁Te₆₉", "family": "infrared chalcogenide glasses", "design": {"base": "Te", "second": "Ge", "second_percent": 31, "third": null, "third_percent": 0, "fourth": null, "fourth_percent": 0}, "nominal_atomic_percent": {"Ge": 31.0, "Te": 69.0}, "method": "One cell of this glass, which learned potentials quenched from the melt and DFT then relaxed. One cell's values scatter about the glass's. The melts were cooled under a load, which was chosen to bring six trial glasses near their measured densities. So fast a quench leaves more disorder than a real glass has, and the composition may really crystallise or unmix. VASP then calculated the cells in r²SCAN+rVV10 at one k-point, without spin. A learned potential proposes how the ions follow a strain or a field, and directions in which it slides are pinned. That can leave one cell's modulus a fifth too high. The moduli are Voigt's averages, an upper bound. Neighbours are counted within 0.4 Å of the sum of their covalent radii but not across four-membered rings, and their means are over the atoms. The mean bond length averages each kind of bond's median. The formation energy is from the elements' crystals and molecules, with no correction. The electrons' responses are plain r²SCAN's. The spectrum is of independent electrons on a finer mesh, with the empty bands raised by HSE06's shift. Tauc's line is fitted where α is 100,000 to 400,000 per cm. The index is at 1550 nm, from that spectrum alone. The index leaves out the defects' absorption, below the Tauc gap or under 0.25 eV in r²SCAN. A nearly gapless cell's index can be a fifth from the others'.", "check_against_measurements": {"summary": "Against measurements on chalcogenide films and glasses, this method's mean error, and its root-mean-square error in a change, were: density 3% low and 4% (32 cases, and 1 with no value); Young's modulus 14% low and 20% (32 cases); index 7% high and 11% (18 cases); dielectric constant κ 4% high and 24% (8 cases, and 2 with no value); Tauc gap 22% low and 29% (27 cases). Over amorphous materials of all sorts, they were 1% high and 2% for 50 bond lengths, and 1% high and 13% for 53 coordination numbers. Between like materials the Tauc gap did no better than predicting no change. There were too few cases to judge dielectric constant κ. No formation energy or thermal conductivity was compared.", "properties": {"density": {"bar": "met", "least_change_taken_as_resolved": "10%"}, "Young's modulus": {"bar": "missed, with an error in a change of 20%, against a bar of 13% and 44% for predicting no change", "least_change_taken_as_resolved": "22%"}, "refractive index": {"bar": "missed, with an error in a change of 11%, against a bar of 3.5% and 22% for predicting no change", "least_change_taken_as_resolved": "13%"}, "mean bond length": {"bar": "missed, with an error in a change of 2.7% among films, against a bar of 2% and 22% for predicting no change", "least_change_taken_as_resolved": "4%"}, "mean coordination number": {"bar": "missed, with an error in a change of 13% (15% among films), against a bar of 10% and 69% for predicting no change", "least_change_taken_as_resolved": "17%"}}, "failed": {"Tauc gap, between like materials": "an error in a change of 29%, against a bar of 9% and 24% for predicting no change"}}, "atoms_in_the_cell": {"Ge": 31, "Te": 69}, "density_g_per_cm3": 5.328, "youngs_modulus_gpa": 17.148, "mean_coordination": 2.7, "mean_bond_length_angstrom": 2.673, "formation_energy_ev_per_atom": 0.055, "bulk_modulus_gpa": 13.718, "shear_modulus_gpa": 6.638, "failures": [], "structure_from_the_learned_potential": {"cubic_cell_side_angstrom": 14.985, "positions_angstrom": {"Ge": [[0.359, 10.268, 11.173], [0.991, 6.501, 12.032], [7.224, 3.625, 2.363], [12.763, 5.971, 6.756], [14.272, 13.968, 11.892], [4.651, 1.23, 2.584], [1.529, 10.126, 8.922], [10.172, 14.377, 4.603], [12.464, 11.764, 2.764], [11.95, 5.977, 12.583], [8.937, 12.357, 1.579], [13.35, 12.186, 8.638], [9.349, 4.867, 7.289], [13.219, 5.309, 14.631], [9.615, 8.378, 7.054], [4.873, 5.114, 1.372], [3.229, 3.293, 7.806], [3.361, 8.983, 1.417], [6.699, 11.032, 11.365], [6.159, 8.337, 13.999], [7.66, 7.23, 0.896], [11.389, 8.688, 0.454], [1.381, 11.435, 3.296], [12.922, 7.73, 8.637], [12.632, 1.533, 13.817], [5.093, 1.893, 11.347], [7.776, 1.937, 5.855], [1.654, 2.006, 12.473], [2.342, 6.41, 8.547], [4.678, 12.213, 14.848], [2.761, 14.048, 10.282]], "Te": [[9.385, 2.888, 4.018], [13.292, 7.196, 1.43], [5.387, 2.513, 4.821], [6.685, 1.346, 0.995], [7.219, 8.076, 6.181], [4.556, 12.589, 6.422], [4.209, 13.673, 2.804], [7.079, 13.683, 3.293], [9.994, 10.699, 8.118], [8.679, 14.687, 6.749], [7.592, 3.2, 8.157], [3.78, 7.1, 14.586], [12.569, 14.435, 5.744], [10.217, 11.678, 4.155], [7.172, 9.122, 9.737], [2.763, 4.685, 2.964], [8.858, 4.903, 0.523], [12.165, 3.204, 0.77], [5.609, 10.31, 1.575], [14.162, 10.156, 3.891], [13.973, 2.933, 4.213], [10.764, 14.751, 13.784], [0.643, 4.682, 13.992], [2.439, 2.241, 1.704], [6.784, 11.614, 5.226], [9.849, 6.726, 9.061], [9.324, 8.84, 2.044], [7.573, 1.803, 12.144], [3.245, 7.769, 10.583], [8.179, 5.677, 5.005], [2.476, 1.673, 5.904], [6.49, 4.559, 13.503], [13.689, 5.908, 10.583], [12.857, 10.922, 10.864], [14.772, 1.703, 6.562], [8.661, 11.214, 13.007], [1.476, 12.389, 12.258], [0.008, 0.427, 14.149], [0.11, 8.702, 13.238], [13.302, 14.25, 2.495], [10.323, 4.052, 11.912], [12.481, 10.562, 6.807], [4.617, 1.275, 8.859], [4.592, 10.386, 12.739], [6.998, 6.9, 11.788], [6.25, 13.132, 9.845], [0.593, 0.763, 10.172], [7.26, 13.238, 14.256], [1.187, 4.15, 9.206], [12.094, 11.205, 0.238], [11.944, 14.353, 8.491], [11.615, 3.648, 7.178], [0.555, 8.118, 7.447], [1.157, 13.999, 3.529], [4.162, 9.814, 8.803], [4.332, 5.541, 7.114], [2.275, 7.908, 3.511], [11.356, 7.609, 5.216], [3.093, 10.338, 4.96], [4.102, 4.196, 11.838], [10.504, 8.061, 13.052], [8.401, 14.652, 10.485], [1.694, 10.895, 0.757], [14.67, 5.472, 4.96], [5.983, 7.013, 2.878], [10.33, 14.822, 1.646], [3.749, 0.112, 12.73], [0.862, 12.456, 7.899], [12.488, 2.448, 11.367]]}}, "structure_relaxed_by_dft": {"cubic_cell_side_angstrom": 15.104, "positions_angstrom": {"Ge": [[0.346, 10.328, 11.355], [0.886, 6.602, 12.133], [7.826, 3.876, 1.993], [12.732, 6.125, 6.776], [14.439, 14.01, 12.066], [4.783, 1.4, 2.555], [1.438, 10.274, 9.081], [10.418, 14.483, 4.583], [12.646, 11.685, 2.975], [11.996, 5.977, 12.656], [9.32, 12.351, 1.601], [13.322, 12.321, 8.842], [9.309, 4.982, 7.313], [13.273, 5.301, 14.703], [9.633, 8.576, 7.085], [4.184, 4.8, 0.703], [3.327, 3.4, 7.916], [3.513, 9.025, 1.569], [6.931, 11.113, 11.404], [6.087, 8.058, 13.829], [7.659, 7.232, 0.653], [11.361, 8.698, 0.513], [1.397, 11.3, 3.507], [12.944, 7.855, 8.743], [12.764, 1.484, 13.903], [5.108, 1.877, 11.405], [7.807, 2.087, 5.651], [1.691, 1.939, 12.748], [2.363, 6.558, 8.67], [5.061, 12.059, 0.085], [2.683, 14.098, 10.521]], "Te": [[9.533, 3.309, 3.974], [13.308, 7.189, 1.404], [5.399, 2.81, 4.7], [6.734, 1.784, 0.86], [7.244, 8.389, 6.121], [4.093, 12.793, 6.375], [4.592, 13.894, 2.661], [7.214, 13.778, 3.504], [10.059, 10.86, 8.222], [8.914, 15.104, 6.674], [7.504, 3.285, 8.017], [3.616, 7.271, 14.619], [12.639, 14.65, 6.01], [10.297, 11.729, 4.225], [7.181, 9.297, 9.645], [2.392, 4.714, 2.703], [9.237, 5.153, 0.157], [12.238, 3.169, 0.719], [5.863, 10.112, 1.853], [14.312, 9.898, 3.904], [14.171, 3.037, 4.37], [10.954, 14.759, 13.862], [0.593, 4.721, 14.054], [2.43, 2.047, 1.686], [6.623, 12.061, 5.711], [9.864, 6.834, 9.054], [9.21, 8.83, 2.039], [7.627, 1.794, 12.095], [3.153, 7.897, 10.79], [8.242, 5.967, 5.082], [2.607, 1.84, 5.908], [6.506, 4.651, 13.431], [13.743, 6.0, 10.658], [12.943, 10.931, 11.027], [15.061, 1.677, 6.623], [8.929, 11.501, 12.986], [1.539, 12.414, 12.494], [0.004, 0.346, 14.349], [0.027, 8.762, 13.416], [13.685, 14.125, 2.756], [10.476, 3.983, 11.859], [12.555, 10.775, 6.917], [4.527, 1.261, 8.928], [4.939, 10.346, 12.965], [7.052, 6.89, 11.675], [6.131, 13.203, 10.03], [0.593, 0.79, 10.433], [7.396, 13.328, 14.382], [1.237, 4.246, 9.226], [12.069, 11.256, 0.42], [11.976, 14.55, 8.735], [11.519, 3.745, 6.838], [0.48, 8.246, 7.609], [1.003, 13.748, 4.172], [4.055, 9.984, 9.017], [4.525, 5.693, 7.422], [2.63, 7.708, 3.583], [11.377, 7.871, 5.247], [3.143, 10.33, 5.178], [4.143, 4.234, 11.901], [10.506, 8.062, 13.207], [8.278, 14.823, 10.325], [1.929, 11.03, 0.951], [14.732, 5.62, 5.084], [6.092, 5.939, 2.422], [10.597, 14.854, 1.629], [3.81, 0.098, 12.887], [0.75, 12.644, 8.207], [12.736, 2.455, 11.47]]}}, "run_times": ["melt and quench on a learned NEP in LAMMPS, and an anneal on PET-MAD-S 1.6, 6 runs (100 atoms): 614 to 997 s each on 4 vCPUs (AMD EPYC, Intel Xeon).", "r²SCAN+rVV10 relaxation in VASP, 6 runs (100 atoms): 910 to 2,572 s each on 16 vCPUs (AMD EPYC, Intel Xeon).", "r²SCAN response to a field in VASP, with no result, 3 runs: 78 to 7,714 s each on 16 vCPUs (AMD EPYC, Intel Xeon).", "r²SCAN+rVV10 elastic constants in VASP, 6 runs (100 atoms): 1,001 to 1,315 s each on 16 vCPUs (AMD EPYC, Intel Xeon).", "HSE06 levels in VASP, 4 runs (100 atoms): 158 to 255 s each on 16 vCPUs (AMD EPYC).", "r²SCAN optical spectrum in VASP, 4 runs (100 atoms): 386 to 1,081 s each on 16 vCPUs (AMD EPYC).", "r²SCAN response to a field in VASP (100 atoms): 3,488 s on 16 vCPUs (Intel Xeon).", "r²SCAN+rVV10 force constants in VASP (100 atoms): 832 s on 16 vCPUs (AMD EPYC)."]}